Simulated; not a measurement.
{"formula": "Nb2AlC", "space_group": "P6_3/mmc", "property": "the elastic constants, and the bulk, shear and Young's moduli", "method": {"name": "small strains, starting from the crystal as relaxed in rVV10", "program": "VASP 6.6.1", "run_in": "rVV10", "as_run": ["VASP strained the relaxed crystal, in rVV10."], "in_general": "The cell is strained slightly along each independent direction, its atoms are relaxed, and the elastic constants are read from the stresses, in the ground state's own method and magnetic order. The moduli are Hill's means for a dense polycrystal at 0 K. They say how a perfect crystal gives at first, and nothing of when it yields or breaks. Our DFT code, VASP or ABINIT gives the forces and stresses, and our own scripts fit the constants to them. Outside our DFT code they also relax the atoms, and they correct VASP's stress for its cutoff."}, "notes": ["VASP strained the relaxed crystal, in rVV10."], "values": {"bulk_modulus_in_GPa": 174, "shear_modulus_in_GPa": 112, "Young's_modulus_in_GPa": 277}, "structure": {"cell": {"a": 3.132, "c": 13.992}, "sites": [["Nb", "4f", "1/3", "2/3", 0.5901], ["Al", "2c", "1/3", "2/3", 0.25], ["C", "2a", 0, 0, 0]], "relaxed_in": "rVV10", "starting_structure": "a calculated one from the Materials Project"}, "notes_on_the_results": {"notes": ["Elastic constants in GPa (atoms relaxed under strains of about 2%, x along a and y in the plane of a and b): C₁₁ = 304, C₁₂ = 95.0, C₁₃ = 119, C₃₃ = 291, C₄₄ = 138.", "A polycrystal, by Hill's mean: bulk modulus 174 GPa, shear modulus 112 GPa, Young's modulus 277 GPa, Poisson's ratio 0.23."]}, "run_times": {"this_calculation": ["The learned potential PET-OMat, finite-difference Hessian to precondition DFT's relaxation, 4 runs (8 atoms): 9 to 10 s each on 4 vCPUs (AMD EPYC), summing to 38 s.", "VASP, rVV10 relaxation in a fixed cell for the elastic constants, 4 runs (8 atoms, 2,420 k-points, 3 steps): 6.7 to 24 min each on 16 vCPUs (AMD EPYC), summing to 60 min.", "Together these used 16 vCPU-hours."]}}